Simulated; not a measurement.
{"formula": "CaB6", "space_group": "Pm-3m", "property": "orbital make-up of the electronic states", "method": {"name": "r²SCAN, with Löwdin's projections of the states", "program": "our DFT code", "known_error": "In our tests on 61 crystals, our DFT code and VASP agreed within 0.05 eV on a centre and 1 point on a share nine times in ten, but another choice of orbitals often changes a share by 10 to 60% of itself, and typically moves a centre by 0.1 eV, or by 0.3 for an early metal's d and 0.7 for a metal's p."}, "notes": ["Our DFT code projects the states on free atoms' orbitals, made orthogonal by Löwdin's method, and our own script averages over energy, so counts and shares are approximate.", "A shell's centre is the mean energy of the middle 80% of its filled states, over all its element's atoms, and its marks are the means around their 10% and 90% points. Its count includes its share of the bonds, so a formally empty shell has one too.", "Energies are from the Fermi level, and states are counted down to −17 eV. A shell may have gaps between its marks, so its centre is a mean and needn't be a level. Weight in a distant band can pull a mark far out, and the centre too.", "Densities of states are of both spins, and are converged to about 5%, except beside narrow peaks and in dips. Those at the Fermi level are averaged over about 0.1 eV, so beside a steep edge they take in its tail.", "The rest of the states lies in shells that aren't named, such as most elements' outer s, or in no orbital, as between the atoms. Most metals' empty p shells aren't projected on, so their neighbours' counts and shares take in part of that weight.", "The empty d shell of Ca is projected on for the shares, and not for the counts.", "The d shell of Ca is wide enough to take in part of the neighbours' states, so its weight at the Fermi level can be too high."], "caution": "The crystal's structure or ground state is in some doubt; see the notes after the results.", "structure": {"cell": {"a": 4.137}, "sites": [["Ca", "1a", 0, 0, 0], ["B", "6f", 0.202, 0.5, 0.5]], "relaxed_in": "r²SCAN", "starting_structure": "a measured one from the Crystallography Open Database"}, "values": {"filled_shells": {"B 2p": {"electrons_per_atom": 2.6, "centre_eV": -4.62, "lower_mark_eV": -10.8, "upper_mark_eV": -1.6}}, "states_at_the_fermi_level_per_eV_per_atom": 0.015, "mean_states_per_eV_per_atom_in_ranges_from_the_fermi_level": {"−1.5 to 0 eV": 0.12, "−0.3 to 0 eV": 0.023, "0 to 0.3 eV": 0.013, "0 to 1.5 eV": 0.04}, "shares_at_the_fermi_level_percent": {"B 2p": 75, "Ca 3d": 24, "the rest": 1}, "states_at_the_fermi_level_per_eV_per_atom_of_its_element": {"Ca 3d": 0.025, "B 2p": 0.013}}, "ground_state": {"method": "r²SCAN", "program": "our DFT code", "energy_above_hull_meV_per_atom": 0, "magnetic_order": "none"}, "notes_on_the_results": {"notes": ["Within 1.5 eV of the Fermi level the density of states, per eV and atom and averaged over about 0.1 eV, is highest (0.38) at the lower end of that range. Within 1.5 eV of the Fermi level it is lowest (0.007) at +0.05 eV.", "The remaining notes are on the crystal's structure and ground state.", "The ground state's bands, in r²SCAN, touch or overlap only slightly, and that functional can close a real gap."]}, "run_times": {"this_property": ["Our DFT code, r²SCAN single point with density of states, 2 runs (7 atoms, 9×9×9 k-mesh, 16×16×16 k-mesh for the density of states): 4 to 7 s each on 4 vCPUs.", "Of these, the runs added for the analysis of the shells used 28 vCPU-seconds.", "Of these, the runs added for the analysis of the Fermi level used 16 vCPU-seconds."]}}